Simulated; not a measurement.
{"material": "amorphous SiO₂/largely crystalline HfO₂ with an oxide layer of 75% Pa and 25% Ga", "family": "dipole layers between amorphous silica and largely crystalline hafnia", "design": {"dopant": "Pa", "codopant": "Ga", "share": 25}, "added_cations_1e14_per_cm2": {"Ga": 1.81, "Pa": 5.44}, "method": "Learned potentials made this structure. NEP89 quenched the two films, and PET-MAD relaxed them, and then, with every mass set to 25 u, melted the middle of the stack at 5000 K, held it at 3200 K for 4.5 ps, cooled it to 1400 K in 9 ps and then to 100 K, and relaxed it. r²SCAN at 500 eV (PAW, Γ point, dipole correction) then relaxed it for up to 12 steps, towards 0.12 eV/Å. Atoms tagged 0 stayed where the potentials put them, and those tagged 2 moved as one body. The undoped stacks' and crystalline oxides' values were calculated beforehand in the DFT code, with the same PAW files. A threshold shift is the vacuum step of a blank, which is the same stack with a layer of HfO₂, less this stack's.", "check_against_measurements": "This method missed its check: for six elements, differences between mean shifts were 0.32 V off, where 0.25 was allowed and predicting no change gives 0.44. That supports a large change's direction, and not its size. The other quantities are unchecked. No measured shift was compared for Ga. No measured shift was compared for Pa.", "limits": "There is no silicon channel, gate metal or fixed charge, and the layer was put at the interface by hand. The potentials have no explicit long-range electrostatics. PET-MAD's energies favour large dipoles more than r²SCAN's do, so it probably exaggerates differences between layers. The slab's free faces can set its gap. The melt's height is fixed by an assumed volume for each oxide, which the added thickness mostly repeats.", "note": "This is one small glass. Its step scatters from glass to glass by 0.6 to 1.2 V, depending on the layer, so only the mean of many is a prediction. A state's shares are as the DFT code divides it among the atoms, and another division would give other shares.", "zero_of_the_shifts": "The blank only adds HfO₂ to HfO₂, which should shift nothing, yet its vacuum step lies 0.26 ± 0.05 V from that of the stack with no layer, for an unknown cause. So the zero of these shifts is unsure by about that much, and those from the blank were mostly more negative than the measured ones. This layer's mean shift is negative from the blank and positive from the stack with no layer, so the calculation doesn't show which way it moves a threshold.", "threshold_shift_of_all_cells_V": {"mean": -0.136, "standard_error": 0.065, "cells": 128, "mean_from_the_stack_with_no_layer": 0.129}, "r2SCAN": {"vacuum_step_hafnia_less_silica_eV": -1.54, "slab_gap_eV": 2.35, "highest_filled_state_shares": {"O": 0.72, "Si": 0.01, "Hf": 0.0, "Pa": 0.27, "Ga": 0.0}, "lowest_empty_state_shares": {"O": 0.13, "Si": 0.0, "Hf": 0.02, "Pa": 0.84, "Ga": 0.0}, "threshold_shift_V": 0.123, "largest_force_left_eV_per_angstrom": 0.107, "dopants": {"Ga": {"effective_coordination_number": 4.18, "oxygen_bond_angstrom": 1.879, "share_of_its_oxygens_on_Si": 0.25, "share_of_its_oxygens_on_Hf": 0.75}, "Pa": {"effective_coordination_number": 4.91, "oxygen_bond_angstrom": 2.15, "share_of_its_oxygens_on_Si": 0.32, "share_of_its_oxygens_on_Hf": 0.64}}, "Si_O_Si_bridges": 38, "oxygens_on_one_Si": 20, "O_O_bonds": 0}, "structure_from_the_learned_potentials": {"cell_angstrom": [10.5, 10.5, 30.0], "elements": "O O O O O O Si O O O O O Si Si O O Si O O Si O O Si Si O O O Si O Si Si O O O O O Si O O O Si O O Si Si Si O Si Si Si Si Si O O Si Si O O O O O Si O O Si O O O O O O O Hf O Hf Hf O Hf Hf Hf O Hf O O O O O O O Hf Hf O Hf Hf O O O O Hf O O O Hf O O O O Hf O O O O O Hf O O O Hf Hf Hf O Hf O O O Hf Hf O O O O O O O O O O Hf Hf O O O Hf O O O Pa Pa Pa O Ga O Pa O O O O O O O O Pa Pa O O Ga O O O O", "tags": "11011101000011110100001111110101011001101010001011111001111110011000000121112121222212212121211121221121211211122111211112222122112212222121112211111111111111111111111111", "positions_angstrom": [[10.036, 7.139, 11.995], [4.205, 9.069, 12.955], [5.738, 10.232, 6.534], [5.648, 0.792, 14.047], [4.064, 3.391, 12.598], [4.658, 2.129, 10.312], [6.43, 6.566, 7.763], [10.132, 9.608, 11.284], [1.25, 0.537, 7.648], [0.655, 1.933, 5.527], [3.642, 8.702, 6.973], [6.142, 5.999, 9.284], [10.045, 1.722, 17.188], [4.854, 6.313, 10.22], [10.064, 1.311, 9.311], [3.322, 6.736, 13.691], [0.728, 7.141, 8.164], [2.197, 1.86, 9.72], [9.621, 7.134, 5.617], [8.644, 1.46, 8.502], [10.139, 5.967, 7.921], [3.02, 0.403, 5.855], [8.046, 3.254, 15.709], [9.128, 10.297, 12.364], [7.476, 5.855, 12.85], [9.116, 3.551, 11.765], [5.247, 5.738, 17.213], [9.786, 3.622, 13.256], [0.461, 9.756, 5.422], [4.63, 7.515, 13.134], [0.999, 1.764, 8.684], [2.272, 4.435, 14.369], [2.16, 6.698, 7.511], [0.792, 7.529, 9.723], [6.519, 3.253, 11.603], [4.944, 6.432, 7.048], [1.363, 0.512, 6.031], [7.849, 2.439, 9.542], [3.097, 2.014, 14.588], [7.773, 0.113, 8.276], [3.604, 1.037, 9.807], [8.379, 9.39, 6.105], [9.105, 0.37, 17.093], [7.14, 9.61, 7.162], [4.124, 10.233, 6.912], [3.674, 7.267, 7.683], [7.29, 4.593, 16.126], [10.28, 2.947, 6.512], [0.444, 8.155, 11.177], [2.588, 9.046, 16.813], [2.916, 9.588, 12.124], [7.939, 2.583, 11.17], [4.392, 4.772, 10.501], [0.056, 8.493, 7.568], [9.87, 8.713, 6.115], [4.937, 3.421, 11.251], [1.929, 8.345, 11.803], [4.723, 3.971, 15.11], [9.231, 3.106, 16.84], [8.609, 2.962, 14.236], [10.113, 5.069, 13.92], [9.252, 5.818, 6.565], [8.962, 2.128, 7.05], [5.095, 6.991, 11.665], [3.564, 3.501, 14.116], [9.746, 4.379, 5.921], [3.961, 7.389, 9.278], [6.796, 8.162, 7.826], [7.65, 5.815, 6.97], [4.055, 0.388, 8.406], [0.745, 3.134, 7.828], [3.458, 10.284, 10.781], [5.18, 6.671, 23.048], [5.159, 1.693, 20.833], [6.864, 2.852, 20.436], [7.112, 8.102, 20.38], [5.179, 2.787, 24.521], [8.782, 0.276, 19.36], [3.429, 4.083, 24.151], [3.446, 8.196, 20.454], [1.68, 2.788, 24.524], [6.931, 9.334, 24.149], [10.43, 0.304, 22.763], [6.929, 2.833, 22.567], [8.644, 9.52, 20.921], [5.182, 8.039, 24.519], [5.179, 10.48, 24.573], [3.414, 6.636, 19.117], [3.428, 2.832, 22.566], [9.58, 8.502, 17.154], [3.43, 9.334, 24.149], [1.835, 9.375, 20.836], [6.927, 4.083, 24.151], [10.469, 3.134, 20.442], [1.044, 8.631, 16.735], [8.611, 4.149, 20.339], [3.43, 0.305, 22.759], [5.603, 9.892, 16.215], [8.678, 6.67, 23.049], [10.433, 8.084, 22.563], [8.195, 8.87, 18.627], [6.669, 3.873, 18.642], [10.43, 9.331, 24.15], [1.48, 1.692, 20.922], [3.431, 5.556, 22.762], [8.746, 6.67, 16.884], [4.985, 9.569, 20.406], [1.679, 6.669, 23.047], [6.966, 2.09, 16.04], [10.458, 7.101, 18.801], [8.722, 1.714, 20.904], [8.68, 8.038, 24.52], [8.679, 10.48, 24.578], [1.566, 5.77, 19.017], [5.664, 8.425, 18.363], [3.024, 9.375, 18.386], [10.43, 2.831, 22.569], [1.171, 1.132, 14.344], [10.422, 8.287, 20.516], [3.49, 2.964, 20.376], [6.958, 1.172, 19.036], [5.181, 1.42, 23.048], [3.431, 8.083, 22.564], [1.679, 5.229, 24.574], [5.179, 5.229, 24.576], [5.145, 5.542, 19.328], [1.679, 1.42, 23.051], [8.681, 2.789, 24.524], [5.218, 4.194, 20.818], [2.789, 10.282, 15.792], [8.676, 5.229, 24.577], [6.928, 5.556, 22.761], [1.556, 6.899, 20.859], [6.933, 8.084, 22.563], [1.679, 8.038, 24.518], [6.932, 0.308, 22.761], [1.68, 10.479, 24.576], [5.448, 3.631, 16.886], [10.428, 4.083, 24.153], [1.816, 4.206, 20.408], [5.228, 7.007, 20.912], [8.745, 6.982, 20.92], [8.682, 1.421, 23.052], [10.427, 5.556, 22.763], [5.788, 7.509, 14.304], [4.682, 1.679, 17.026], [8.63, 5.262, 18.418], [1.701, 6.32, 15.013], [7.327, 0.086, 14.829], [3.502, 7.809, 16.261], [1.69, 0.275, 19.659], [10.329, 7.599, 14.798], [5.748, 7.67, 16.468], [2.073, 0.115, 12.977], [8.259, 1.073, 11.784], [3.145, 1.318, 19.151], [1.587, 5.723, 16.936], [8.005, 8.812, 15.739], [10.267, 1.825, 18.822], [8.001, 9.266, 12.989], [0.049, 4.398, 18.746], [4.999, 0.229, 18.631], [8.708, 6.904, 13.692], [7.006, 6.43, 19.15], [0.812, 1.585, 16.284], [4.291, 0.772, 15.371], [0.135, 9.823, 19.079], [9.805, 0.271, 13.8], [0.573, 2.67, 13.312], [4.005, 3.903, 18.584]]}, "structure_after_r2SCAN": {"cell_angstrom": [10.5, 10.5, 30.0], "elements": "O O O O O O Si O O O O O Si Si O O Si O O Si O O Si Si O O O Si O Si Si O O O O O Si O O O Si O O Si Si Si O Si Si Si Si Si O O Si Si O O O O O Si O O Si O O O O O O O Hf O Hf Hf O Hf Hf Hf O Hf O O O O O O O Hf Hf O Hf Hf O O O O Hf O O O Hf O O O O Hf O O O O O Hf O O O Hf Hf Hf O Hf O O O Hf Hf O O O O O O O O O O Hf Hf O O O Hf O O O Pa Pa Pa O Ga O Pa O O O O O O O O Pa Pa O O Ga O O O O", "tags": "11011101000011110100001111110101011001101010001011111001111110011000000121112121222212212121211121221121211211122111211112222122112212222121112211111111111111111111111111", "positions_angstrom": [[10.012, 7.21, 12.06], [4.108, 8.986, 12.993], [5.738, 10.232, 6.534], [5.569, 0.556, 14.043], [3.962, 3.298, 12.489], [4.666, 2.142, 10.22], [6.43, 6.566, 7.763], [10.07, 9.621, 11.219], [1.25, 0.537, 7.648], [0.655, 1.933, 5.527], [3.642, 8.702, 6.973], [6.142, 5.999, 9.284], [9.951, 1.544, 16.987], [4.844, 6.309, 10.204], [10.057, 1.322, 9.314], [3.23, 6.632, 13.611], [0.728, 7.141, 8.164], [2.177, 1.809, 9.748], [9.621, 7.134, 5.617], [8.644, 1.46, 8.502], [10.139, 5.967, 7.921], [3.02, 0.403, 5.855], [7.992, 3.172, 15.545], [9.033, 10.315, 12.265], [7.458, 5.717, 12.749], [9.092, 3.578, 11.615], [5.14, 5.555, 17.078], [9.732, 3.675, 13.107], [0.461, 9.756, 5.422], [4.556, 7.435, 13.126], [0.999, 1.764, 8.684], [2.266, 4.349, 14.356], [2.16, 6.698, 7.511], [0.736, 7.497, 9.729], [6.473, 3.27, 11.566], [4.944, 6.432, 7.048], [1.363, 0.512, 6.031], [7.808, 2.467, 9.473], [3.03, 1.915, 14.519], [7.773, 0.113, 8.276], [3.608, 1.024, 9.8], [8.379, 9.39, 6.105], [8.984, 0.214, 16.805], [7.14, 9.61, 7.162], [4.124, 10.233, 6.912], [3.674, 7.267, 7.683], [7.239, 4.467, 16.075], [10.28, 2.947, 6.512], [0.397, 8.178, 11.15], [2.61, 8.8, 16.706], [2.896, 9.566, 12.092], [7.884, 2.612, 11.09], [4.351, 4.78, 10.474], [0.056, 8.493, 7.568], [9.87, 8.713, 6.115], [4.898, 3.413, 11.183], [1.894, 8.351, 11.743], [4.758, 3.805, 14.939], [9.204, 2.956, 16.629], [8.546, 3.012, 14.06], [10.1, 5.105, 13.785], [9.252, 5.818, 6.565], [8.962, 2.128, 7.05], [5.075, 6.982, 11.654], [3.523, 3.387, 14.02], [9.746, 4.379, 5.921], [3.961, 7.389, 9.278], [6.796, 8.162, 7.826], [7.65, 5.815, 6.97], [4.055, 0.388, 8.406], [0.745, 3.134, 7.828], [3.534, 10.282, 10.807], [5.002, 6.427, 22.837], [5.004, 1.448, 20.565], [6.733, 2.631, 20.251], [6.894, 7.935, 20.169], [5.001, 2.543, 24.31], [8.623, 0.045, 19.12], [3.251, 3.839, 23.94], [3.335, 8.003, 20.24], [1.502, 2.543, 24.313], [6.753, 9.09, 23.938], [10.252, 0.06, 22.552], [6.752, 2.589, 22.356], [8.474, 9.291, 20.678], [5.004, 7.795, 24.308], [5.001, 10.235, 24.362], [3.231, 6.392, 18.968], [3.25, 2.588, 22.355], [9.543, 8.226, 16.914], [3.252, 9.089, 23.938], [1.662, 9.126, 20.632], [6.749, 3.839, 23.94], [10.291, 2.897, 20.258], [1.091, 8.325, 16.619], [8.439, 3.915, 20.208], [3.252, 0.061, 22.548], [5.661, 9.686, 16.291], [8.5, 6.425, 22.838], [10.255, 7.839, 22.352], [7.96, 8.724, 18.344], [6.56, 3.713, 18.502], [10.252, 9.087, 23.939], [1.3, 1.441, 20.71], [3.253, 5.312, 22.551], [8.366, 6.56, 16.803], [4.904, 9.364, 20.342], [1.501, 6.425, 22.836], [6.926, 1.991, 15.834], [10.25, 6.871, 18.551], [8.568, 1.464, 20.7], [8.502, 7.794, 24.309], [8.501, 10.236, 24.367], [1.394, 5.533, 18.84], [5.406, 8.174, 18.362], [2.958, 9.144, 18.301], [10.253, 2.587, 22.358], [1.058, 1.151, 14.184], [10.244, 8.04, 20.309], [3.324, 2.73, 20.164], [6.829, 0.995, 18.824], [5.003, 1.176, 22.837], [3.253, 7.838, 22.353], [1.501, 4.985, 24.363], [5.001, 4.985, 24.365], [4.961, 5.33, 19.176], [1.502, 1.175, 22.84], [8.503, 2.544, 24.313], [5.039, 3.952, 20.644], [2.801, 10.08, 15.748], [8.498, 4.985, 24.366], [6.75, 5.311, 22.55], [1.328, 6.642, 20.644], [6.755, 7.84, 22.352], [1.501, 7.793, 24.307], [6.754, 0.063, 22.55], [1.503, 10.234, 24.365], [5.372, 3.453, 16.748], [10.251, 3.839, 23.942], [1.67, 3.95, 20.19], [5.044, 6.771, 20.74], [8.579, 6.745, 20.672], [8.504, 1.176, 22.841], [10.249, 5.311, 22.552], [5.74, 7.365, 14.271], [4.642, 1.509, 16.907], [8.438, 5.106, 18.324], [1.608, 6.216, 14.917], [7.291, -0.047, 14.824], [3.547, 7.591, 16.164], [1.526, 0.029, 19.453], [10.14, 7.442, 14.956], [5.826, 7.467, 16.466], [2.004, 0.088, 12.905], [8.196, 1.098, 11.694], [2.993, 1.07, 18.948], [1.47, 5.503, 16.787], [7.912, 8.618, 15.527], [10.104, 1.598, 18.621], [7.917, 9.273, 12.892], [-0.17, 4.216, 18.624], [4.894, 0.033, 18.532], [8.547, 6.902, 13.596], [6.807, 6.238, 18.998], [0.773, 1.39, 16.163], [4.194, 0.643, 15.278], [-0.026, 9.574, 18.83], [9.698, 0.284, 13.717], [0.51, 2.7, 13.184], [3.873, 3.677, 18.389]]}, "run_times": ["melt and quench of 2 cells with the learned potential PET-MAD, 64 runs (170 atoms): 2,707 to 6,638 s each on 4 vCPUs (AMD EPYC, Intel Xeon).", "r²SCAN relaxation, 128 runs (170 atoms): 291 to 1,567 s each on 16 vCPUs (AMD EPYC, Intel Xeon).", "HSE06 single point, 4 runs (170 atoms): 476 to 1,054 s each on 16 vCPUs (AMD EPYC, Intel Xeon)."]}